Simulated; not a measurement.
{"formula": "TiNiIrZn", "space_group": "I-4m2", "property": "phonon-limited electrical resistivity", "method": {"name": "Harmonic phonons and their coupling to the electrons by linear response in r²SCAN, without spin–orbit coupling, and then the Boltzmann equation, whose result our own script scales to the converged plasma energy", "program": "dft", "known_error": "In our tests it gave 0.35 to 1.6 times the measured resistivities of 37 compounds, and typically 0.85 times."}, "notes": ["The mesh of phonons stands for a supercell 12 Å wide. The electrons' smearing of 0.4 eV, with which the phonons were calculated, can hide a weak charge-density wave. For the sums over the Fermi surface, the phonons and their coupling were interpolated onto a much denser mesh.", "The resistivity that is given without an axis is the inverse of the conductivity's mean over directions, the mean free path is a mean too, and the plasma energy a root mean square.", "Spin–orbit coupling is left out, which may matter with Ir.", "In our tests on 20 superconductors, λ in r²SCAN was typically 1.5 times the value inferred from experiment."], "caution": "Some of these results are doubtful; see the notes after them.", "structure": {"cell": {"a": 3.943, "c": 6.837}, "sites": [["Ti", "2a", 0, 0, 0], ["Ni", "2c", 0, 0.5, 0.25], ["Ir", "2d", 0, 0.5, 0.75], ["Zn", "2b", 0, 0, 0.5]], "relaxed_in": "r²SCAN", "starting_structure": "a calculated one from the Alexandria database"}, "values": {"resistivity_300K_microohm_cm": 12, "resistivity_by_axis_300K_microohm_cm": {"a": 59, "c": 4.7}, "resistivity_rise_300K_percent_per_K": 0.37, "resistivity_77K_microohm_cm": 1.9, "resistivity_of_8nm_wire_along_best_of_three_axes_300K_microohm_cm": 6.1, "current_weighted_mean_free_path_300K_nm": 10, "drude_lifetime_300K_fs": 19, "electronic_thermal_conductivity_by_wiedemann_franz_300K_W_per_m_K": 60, "plasma_energy_eV": 4.6, "plasma_energy_by_axis_eV": {"a": 2.2, "c": 7.4}, "root_mean_square_fermi_speed_1e6_m_per_s": 0.57, "states_of_both_spins_at_fermi_level_per_eV_per_atom": 0.33, "electron_phonon_coupling_lambda": 0.22, "transport_electron_phonon_coupling": 0.23, "phonon_energy_below_which_half_of_the_transport_coupling_lies_meV": 18, "phonon_energy_below_which_half_of_the_resistivity_at_77K_lies_meV": 12}, "ground_state": {"method": "r²SCAN", "program": "dft", "energy_above_hull_meV_per_atom": 0, "magnetic_order": "none"}, "notes_on_the_results": {"notes": ["In μΩ cm, the resistivity is 1207 times the transport coupling, λ_tr, over the square of the plasma energy in eV, times 0.95 for how fully 300 K excites the phonons, and times 0.99 for the rest: the current favours the states that scatter least, and the bands change within kT of the Fermi level. The rise with temperature and the value at 77 K are by Ziman's formula, which at 77 K lay 10 to 80% above the full Boltzmann equation in our tests.", "The wire is a square one along c, the best of three directions at right angles, whose walls scatter every electron diffusely. Wires in other directions may differ: in our two tests on cubic metals, they gave up to 7% more in NiAl, and about twice as much in ReO₃.", "The mean free path isn't scaled to the converged plasma energy, and its convergence with the mesh for the Fermi surface wasn't checked. With an eighth of the points on the mesh for the Fermi surface, the resistivity comes out 2% lower, and the wire's differs by 1%. The full mesh's density of states is within 3% of the converged one. The phonons' own mesh wasn't refined. The phonons were calculated directly at none of the wavevectors that would double the primitive cell, so an instability there could be missed."]}, "run_times": {"this_property": ["r²SCAN single point (4 atoms, 200 k-points): 5 s on 4 vCPUs (Intel Xeon).", "r²SCAN relaxation (4 atoms, 800 k-points, 4 steps): 12 s on 4 vCPUs (Intel Xeon).", "r²SCAN relaxation (4 atoms, 3,888 k-points, 6 steps): 16 s on 16 vCPUs (Intel Xeon).", "r²SCAN DFPT electron–phonon coupling with its ground state, Boltzmann resistivity and Eliashberg equations (4 atoms, 9×9×9 k-mesh, 3×3×3 q-mesh, 22×22×22 fine k- and q-mesh): 21 min on 16 vCPUs (Intel Xeon).", "Together these used 5.7 vCPU-hours."]}}